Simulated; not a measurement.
{"formula": "Fe11Si5", "space_group": "Pm-3m", "property": "magnetic ground state among collinear orders", "method": {"name": "r²SCAN", "program": "dft", "known_error": "On metals of V to Ni other than oxides and halides in our tests, it told rightly whether a magnet has a net moment or is an antiferromagnet in 82 of 96, made strong magnets' net moments 14% too large on average, and gave moments to 13 of 22 that have no magnetic order."}, "notes": ["The moments are spins alone, and a site's is that within a sphere whose radius is about 0.4 of its atom's shortest bond.", "A label such as Fe1 counts that element's sites, in the structure's order.", "Moments that are too large can reverse the polarisation's sign, as they do in iron.", "r²SCAN puts the magnetic metals Cr, Fe and Co too low in energy beside many of their compounds, so one that has been made can seem unstable, most of all where that element is among its competing phases.", "In our tests r²SCAN made most magnetic metals' net moments too large, a few by over half. A weak moment can be several times too large, and even a large one may not be real."], "caution": "Some of these results are doubtful; see the notes after them.", "structure": {"cell": {"a": 5.536}, "sites": [["Fe", "3c", 0, 0.5, 0.5], ["Fe", "8g", 0.2471, 0.2471, 0.2471], ["Si", "1a", 0, 0, 0], ["Si", "1b", 0.5, 0.5, 0.5], ["Si", "3d", 0.5, 0, 0]], "relaxed_in": "r²SCAN", "starting_structure": "a calculated one from the Materials Project"}, "values": {"magnetic_order": "ferromagnetic", "kind_of_order_is_decided_in_this_method": false, "net_moment_μB_per_formula_unit": 15.88, "magnetisation_T": 1.09, "site_moments_μB": {"Fe1": 2.81, "Fe2": 1.11, "Si1": -0.12, "Si2": -0.09, "Si3": -0.07}, "spin_polarisation_at_fermi_level_percent": -39, "list_of_orders": [{"order": "parallel spins", "energy_meV_per_magnetic_atom": 0}, {"order": "spins opposed in 1/4 of the Fe1–Fe2 pairs at 2.41 Å and half of the Fe2–Fe2 pairs at 2.74 Å", "energy_meV_per_magnetic_atom": 17.6}, {"order": "spins opposed in 1/4 of the Fe1–Fe2 pairs at 2.41 Å and 1/3 of the Fe2–Fe2 pairs at 2.74 Å", "energy_meV_per_magnetic_atom": 33}]}, "ground_state": {"method": "r²SCAN", "program": "dft", "energy_above_hull_meV_per_atom": 64}, "notes_on_the_results": {"notes": ["By their coarse meshes of k-points, the list's energies can be several meV off.", "The polarisation is averaged over about 0.1 eV, and is negative since it favours the minority spin.", "The magnetic order is undecided, since the lowest states are too close to rank with confidence. One of them has a net moment of 21.4 μB per formula unit, and the values are for another.", "This is the lowest state found from 18 collinear starts. The list's distances and energies, per Fe, are from rougher runs with fewer k-points, on the structure relaxed from parallel spins. With the two compared states relaxed and with the full k-points, the best other state lies 15.5 meV per Fe higher. The list leaves out further states, from +80 up."]}}